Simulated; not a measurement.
{"formula": "HoCo3Cu2", "space_group": "P6/mmm", "property": "surface energy and work function", "of": {"face": "(1 0 -1 0)", "terminations": ["Cu, with 2 Co at 0.70 Å beneath it as cut", "HoCo, with Cu at 1.40 Å beneath it as cut"]}, "method": {"name": "r²SCAN on a slab", "program": "our DFT code", "known_error": "In our r²SCAN tests on four faces of Fe and Ni, work functions were 0.25 to 1.0 eV too low, and Fe's mean surface energy matched measurement; other magnets' are untested."}, "notes": ["The slab was started in the crystal's magnetic order, and no other was tried at the face.", "The surface stress is rough: in our test on one face of a metal, it went from 0.8 to 1.9 N/m with the mesh and the thickness.", "The moments are sizes, for each element's outermost atoms, however deep those lie. Each is within a sphere whose radius is about 0.4 of its atom's shortest bond, so a change in that bond at the face changes the value by that alone.", "The slab's two sides differ, so its energy and stress are their means, and any pair of numbers is in the order of the terminations.", "The slab is bare and stoichiometric. A learned potential (PET-OMat) chose its cut and starting positions, from which r²SCAN relaxed it, with its middle held. A reconstruction may have been missed, and no other thickness was tried.", "The remaining notes are on the crystal's structure and ground state.", "Ho is calculated as trivalent, with its 4f electrons held in the core, so their moment and levels are left out. Its PAW file is pslibrary's, regenerated with an added f projector that was set by agreement with VASP.", "r²SCAN puts the magnetic metals Cr, Fe and Co too low in energy beside many of their compounds, so one that has been made can seem unstable, most of all where that element is among its competing phases.", "r²SCAN can give a metal moments that are too large, or that the real one lacks, and can choose the wrong order."], "values": {"mean_surface_energy_J_per_m2": 1.84, "work_function_eV": [4.41, 3.47], "mean_tensile_surface_stress_averaged_over_directions_N_per_m": 1.1, "outer_atoms_move_out_from_slab_middle_A": [{"Cu": -0.05}, {"Ho": -0.11, "Co": -0.05}], "moment_within_spheres_of_topmost_atoms_μB": [{"Co": 1.82}, {"Co": 1.84}], "their_moment_within_spheres_in_the_crystal_μB": [{"Co": 1.73}, {"Co": 1.73}]}, "structure": {"cell": {"a": 4.844, "c": 4.105}, "sites": [["Ho", "1a", 0, 0, 0], ["Co", "3g", 0.5, 0, 0.5], ["Cu", "2c", "1/3", "2/3", 0]], "relaxed_in": "r²SCAN", "starting_structure": "a calculated one from the Materials Project", "slab": {"atoms": 36, "thickness_A": 12.6, "surface_cell": {"a": 4.84, "b": 8.21, "gamma": 90.0}}}, "ground_state": {"method": "r²SCAN", "program": "our DFT code", "energy_above_hull_meV_per_atom": 46, "magnetic_order_without_4f_moments": "antiferromagnetic"}, "notes_on_the_results": {"notes": ["The cut breaks 20.1 Ho–Co (3.17 Å), 15.1 Ho–Cu (2.80 Å), 10.1 Co–Co (2.42 Å), 10.1 Co–Cu (2.48 Å) and 5.0 Cu–Cu (2.80 Å) bonds per nm², for the two new faces together."]}, "run_times": {"this_property": ["The learned potential PET-OMat, first guess at the structure, which DFT may not use (12 atoms): 11 s on 4 vCPUs (AMD EPYC).", "The learned potential PET-OMat, screening and relaxations of candidate slabs, 3 runs (at most 96 atoms): from 39 s (1 face) to 4.5 min (12 faces) on 16 vCPUs, summing to 7.2 min.", "Our DFT code, r²SCAN relaxation in a fixed cell, 5 runs (spin-polarised, cell with vacuum): from 41 s (24 atoms, 64 k-points, 4 steps) to 9.0 min (48 atoms, 32 k-points, 5 steps) on 16 vCPUs (AMD EPYC), summing to 27 min.", "Our DFT code, r²SCAN single point, 8 runs (spin-polarised): from 30 s (12 atoms, 1,152 k-points) to 8.6 min (48 atoms, 60 k-points, cell with vacuum) on 16 vCPUs (AMD EPYC), summing to 32 min.", "Together these used 17 vCPU-hours.", "These runs were for 5 cuts of its faces together."]}}